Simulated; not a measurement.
{"formula": "In2Sn2O7", "space_group": "Fd-3m", "property": "Seebeck coefficient against doping and temperature", "of": {"carriers": "holes"}, "method": {"name": "Boltzmann equation at a constant relaxation time, on r²SCAN's bands with spin–orbit coupling", "program": "The DFT code and BoltzTraP2 26.3.1", "known_error": "In our only tests with gaps over 1 eV in r²SCAN, on three oxides and TiCoSb, whose gaps reach 2.2 eV, it fell short of all 14 measured coefficients, typically by a third."}, "notes": ["BoltzTraP2 interpolated the bands from 48 k-points that symmetry leaves distinct, and misses further points near the edges by about 3 meV.", "Each mass is that of one parabolic band with as many holes and the same conductivity or Seebeck coefficient.", "While one sign of carrier conducts, the coefficient depends on how the relaxation time changes with energy, and not on its length. The second set of values has scattering in proportion to the density of states, which in doped crystals missed measurements by more, nearly always falling short, and sometimes had the wrong sign.", "Doping only moves the Fermi level in the static crystal's bands, which is crude at 10²¹ per cm³. Phonon drag and polarons are left out, and whether the crystal can be so doped or so heated isn't calculated.", "The remaining notes are on the crystal's structure and ground state.", "The gap of an oxide of Zn, Cd, In or tetravalent Sn in r²SCAN is often half the real one."], "caution": "Some of these results are doubtful; see the notes after them.", "values": {"net_doping_per_cm3": [1e+18, 1e+19, 1e+20, 1e+21], "seebeck_coefficient_microvolt_per_K": {"300 K": [663, 465, 272, 105], "600 K": [753, 555, 358, 170], "900 K": [664, 602, 406, 213]}, "seebeck_coefficient_with_scattering_by_density_of_states_microvolt_per_K": {"300 K": [574, 379, 204, 69], "600 K": [685, 490, 295, 117], "900 K": [-594, 430, 344, 156]}, "conductivity_over_relaxation_time_1e18_per_ohm_m_s": {"300 K": [0.017, 0.17, 1.7, 17], "600 K": [0.016, 0.16, 1.6, 16], "900 K": [0.016, 0.14, 1.4, 13]}, "undoped_seebeck_coefficient_microvolt_per_K": {"600 K": -691, "900 K": -462}, "undoped_seebeck_coefficient_with_scattering_by_density_of_states_microvolt_per_K": {"600 K": -872, "900 K": -565}, "undoped_conductivity_over_relaxation_time_1e18_per_ohm_m_s": {"600 K": 0.00024, "900 K": 0.015}, "undoped_carriers_of_each_sign_per_cm3": {"600 K": 1500000000000000.0, "900 K": 1e+17}, "fermi_level_below_the_valence_band_top_eV": {"300 K": [-0.12, -0.06, 0.0, 0.11], "600 K": [-0.31, -0.19, -0.07, 0.08], "900 K": [-0.53, -0.35, -0.17, 0.03]}, "conductivity_mass_in_electron_masses": {"300 K": [1.7, 1.7, 1.6, 1.6], "600 K": [1.7, 1.7, 1.7, 1.8], "900 K": [2.0, 2.0, 2.0, 2.1]}, "seebeck_mass_in_electron_masses": {"300 K": [3.7, 3.7, 3.8, 3.8], "600 K": [3.7, 3.7, 3.7, 3.7], "900 K": [3.6, 3.6, 3.6, 3.6]}, "highest_power_factor_over_relaxation_time_1e10_W_per_m_K2_s": {"300 K": 20, "600 K": 46, "900 K": 61}, "doping_at_that_power_factor_per_cm3": {"300 K": 7e+20, "600 K": 1e+21, "900 K": 1e+21}, "seebeck_coefficient_at_that_power_factor_microvolt_per_K": {"300 K": 126, "600 K": 170, "900 K": 213}, "gap_of_these_bands_eV": 1.07}, "structure": {"origin_choice": 2, "cell": {"a": 10.235}, "sites": [["In", "16c", 0, 0, 0], ["Sn", "16d", 0.5, 0.5, 0.5], ["O", "8a", 0.125, 0.125, 0.125], ["O", "48f", 0.4087, 0.125, 0.125]], "relaxed_in": "r²SCAN", "starting_structure": "a calculated one from the Alexandria database"}, "ground_state": {"method": "r²SCAN", "program": "dft", "energy_above_hull_meV_per_atom": 100, "magnetic_order": "none"}, "notes_on_the_results": {"notes": ["The undoped crystal's own electrons and holes change the coefficient by 10 μV/K or more up to 10¹⁸ per cm³ at 900 K, and the second set's often at heavier doping and lower temperature too. Those values hang on the gap, and on giving electrons and holes the same relaxation time. r²SCAN usually makes a gap too narrow. HSE06 gives these bands a gap of 1.96 eV.", "The bands have a gap of 1.07 eV, against a gap of 1.08 eV without spin–orbit coupling.", "Within 0.3 eV of their top, the valence bands have maxima at Γ (one valley), at Γ (one valley, shared by 2 bands, 0.02 eV lower) and at W (6 valleys, 0.28 eV lower). Valleys with a barrier of under 15 meV between them count as one.", "The undoped values hang on the gap, and the coefficient above all on the assumption that electrons and holes have the same relaxation time. At 600 K they hold only for a perfect crystal, since a real one's defects can outnumber so few carriers. At 600 K the coefficient can be tens of μV/K off, since the sums count no state over 18 kT from the Fermi level. At 300 K the gap is too wide for the sums to give them.", "The highest power factor is sought among the dopings of 10¹⁷ to 10²¹ per cm³ that give the coefficient the carriers' own sign, and leave the Fermi level within 0.5 eV of the gap. At 600 and 900 K it is still rising at one of those limits."]}, "run_times": {"this_property": ["r²SCAN+SOC single point with band energies, 4 runs (22 atoms, 4×4×4 k-mesh): from 13 s (bands at 2 k-points) to 27 s (bands at 34 k-points) on 16 vCPUs (Intel Xeon), summing to 84 s.", "BoltzTraP2, band interpolation and Boltzmann transport (22 atoms, 12 bands, 48 irreducible k-points): 6 s on 4 vCPUs (AMD EPYC).", "BoltzTraP2, band interpolation and search for valleys (22 atoms, 12 bands, 48 irreducible k-points): 5 s on 4 vCPUs (AMD EPYC).", "Together these used 23 vCPU-minutes."]}}